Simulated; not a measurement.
{"formula": "TlCoUS3", "space_group": "Cmcm", "property": "lattice thermal conductivity", "of": {"temperature_K": 600}, "method": {"name": "the phonons' Boltzmann equation with three-phonon, four-phonon and isotope scattering but none by electrons or spins, and wave-like tunnelling between branches, on forces from r²SCAN", "program": "The DFT code, phono3py 4.13 and FourPhonon 1.3, with our own scripts for the force constants", "known_error": "In our tests near 300 K, some in PBEsol, crystals that were too anharmonic for this method or had imaginary modes came out at 0.3 to 4 times the measured value."}, "notes": ["The crystal is taken as perfectly ordered, and any mixing of its elements on one kind of site, as in a solid solution, would usually lower the conductivity, and greatly if their masses differ widely.", "An element's sites are numbered in the order in which the structure lists them.", "The supercells' electrons are smeared by 0.2 eV, which weakens any anomaly that comes from the Fermi surface.", "Wavevectors q are in the reciprocal axes of the conventional cell. After ≡ comes the shortest equivalent one.", "The vibrations are calculated without spin–orbit coupling, which can shift them with such heavy atoms.", "The remaining notes are on the crystal's structure and ground state.", "A partly filled 5f shell has several states in r²SCAN, and a calculation can end in one that is up to 0.1 eV per atom above the lowest, with another gap and another ranking of the magnetic orders.", "The ground state's moments on uranium are the spins alone, without the orbital moments that spin–orbit coupling brings. The real moments on uranium, and their order, may be quite different, or they may vanish.", "r²SCAN puts the filled 5f levels of uranium too high and the empty ones too low, which can close a gap, and then makes its magnetic order unreliable.", "Without a U, r²SCAN can turn an insulating sulfide or selenide with moments into a metal, as r²SCAN did GaV₄S₈ in our tests, though most such metals had no gap in HSE06 either.", "r²SCAN can give a metal moments that are too large, or that the real one lacks, and can choose the wrong order."], "caution": "Some of these results are doubtful; see the notes after them.", "values": {"conductivity_W_per_m_K": null}, "structure": {"cell": {"a": 3.913, "b": 14.18, "c": 10.363}, "sites": [["Tl", "4c", 0, 0.2612, 0.25], ["Co", "4c", 0, 0.5428, 0.25], ["U", "4a", 0, 0, 0], ["S", "4c", 0, 0.9448, 0.25], ["S", "8f", 0, 0.3748, 0.5626]], "relaxed_in": "r²SCAN", "starting_structure": "a calculated one from the Open Quantum Materials Database"}, "ground_state": {"method": "r²SCAN", "program": "dft", "energy_above_hull_meV_per_atom": 0, "magnetic_order": "ferrimagnetic", "kind_of_order_is_decided_in_this_method": false}, "notes_on_the_results": {"notes": ["The conductivity isn't settled, since in displacements as large as thermal motion's at 600 K the cubic forces are 31.0% of the harmonic ones, and we trust force constants of the lattice at rest only up to 30%. The fitted force constants give no imaginary phonon.", "Its phonons' widths are on average 13.2% of their frequencies, where we trust this perturbation theory only up to 8%. Without four-phonon scattering, whose calculated rates are unsure once they are so high, the mean width would be 6.3%. The solution itself came to 0.47 W/(m K), as a mean over directions. That and the figures below may be far off, and count as no values. In our tests, crystals that were too anharmonic mostly came out at 0.4 to 0.9 times their measured conductivities, but CuI at 4 times. The force constants were fitted to the forces in 118 randomly displaced supercells, without the long-range forces of Born charges, which need a gap.", "By direction, the solution came to 0.60 W/(m K) along a, 0.12 along b and 0.68 along c.", "The forces are those of the ferrimagnetic state that was calculated, at 0 K. Heat that the spins carry is left out, and so is their scattering of phonons. That scattering would lower the lattice's part, above all where the spins are disordered. In r²SCAN the crystal has no gap, or one of under 0.1 eV. Heat that electrons carry, which is most of a good metal's, is left out, and so is their scattering of phonons. In our test, InAs, InSb and black phosphorus, whose calculated gaps are under 0.1 eV, came within 13% of their measured conductivities. Cu, TiC and θ-TaN came within 15% of the lattice's part in published calculations that have that scattering, but W was 4 times as high. Al was about 2 to 3.5 times as high as published even without it. TiN, HfN, TaC and NbC, which were checked for their high values, were 4 to 9 times as high as published lattice parts.", "The heat capacity is 1.70 MJ/(m³ K). In displacements as large as classical thermal motion's, the cubic forces are 31% of the harmonic ones. The strongest bonds set that figure, which says little of a loosely held atom. Over all the modes, most of which carry little heat, the phonons' widths are on average 13.2% of their frequencies, and would be 6.3% without four-phonon scattering. Four-phonon collisions make 35% of the scattering of those that carry the heat.", "Half of the heat is carried by phonons below 70 cm⁻¹, and nine tenths below 118, in a spectrum that reaches 309 and whose widest gap runs from 144 to 209. Half is carried by free paths of over 2.4 nm, in modes that hold 3.7% of the heat capacity. Half is carried by phonons that are faster than 1.5 km/s, and half by those that live longer than 1.6 ps. These medians follow whichever modes still carry the heat, so more scattering can raise them. Those figures are of the mean over directions. In the worst one, half of the heat is carried by modes that hold 0.16% of the heat capacity, and the carriers' velocities have a median component that way of 0.83 km/s, and their lifetimes a median of 2.2 ps. In the best, those are 1.5%, 1.7 km/s and 1.8 ps.", "By frequency, in steps of 20 cm⁻¹ from zero, the shares of the heat are 10, 6, 15, 26, 20, 13 and 6%, with 3% above 140. By branch, counted from the lowest at each wavevector, the first 6 carry 4, 5, 4, 1, 2 and 2%, and the other 30 together 82%.", "These are the 8 modes with the largest shares of the heat on this mesh of 750 wavevectors, each with its number of equivalent wavevectors, its frequency, speed and lifetime, and their joint share: branch 2 at q = (0, 0, 1/5), ×2, 12 cm⁻¹, 1.8 km/s, 30 ps, 2.1%; branch 3 at q = (1/15, 0, 0), ×2, 19 cm⁻¹, 2.9 km/s, 9.5 ps, 1.5%; branch 2 at q = (1/15, 0, 0), ×2, 10 cm⁻¹, 1.6 km/s, 27 ps, 1.3%; branch 11 at q = (1/15, 1/5, 2/5), ×8, 64 cm⁻¹, 3.5 km/s, 1.6 ps, 0.9%; branch 1 at q = (0, 0, 1/5), ×2, 7 cm⁻¹, 1.1 km/s, 29 ps, 0.9%; branch 11 at q = (1/15, 2/5, 2/5), ×8, 64 cm⁻¹, 3.4 km/s, 1.6 ps, 0.9%; branch 9 at q = (7/15, 4/5, 2/5), ×8, 86 cm⁻¹, 2.1 km/s, 4.3 ps, 0.9%; branch 9 at q = (7/15, 3/5, 2/5), ×8, 86 cm⁻¹, 2.1 km/s, 4.3 ps, 0.8%. The modes nearest Γ also stand for the longer waves that the mesh misses, so their shares, and those of the lowest frequencies, depend on the mesh. The four-phonon rates are sampled at random, so the lifetime and share of a mode that is scattered mostly that way can be far off.", "It would be 73% higher without four-phonon scattering, the same with one isotope of each element, and 1% lower by relaxation times, which treat every collision as resisting the flow. The rise without four-phonon scattering is more than those collisions' share suggests, partly since it rests on modes with little other scattering, which are sampled coarsely. Tunnelling between modes gives 20% of it, or 0.09 W/(m K), which is left out of the shares of the heat above. Our own correction for the longest sound waves, which phono3py's mesh samples poorly, gives 3% of the conductivity. In grains of 100 nm, whose walls scatter every phonon, it is 0.45 W/(m K), or 96% as much. That includes 0.09 W/(m K) of tunnelling, which was calculated again with the walls' scattering added to the modes' widths. Of the heat in those grains, tunnelling aside, half is carried below 74 cm⁻¹ and nine tenths below 119, and the lowest three branches carry 11%. With tunnelling, the conductivity within such a grain is 0.58 W/(m K) along a, 0.12 along b and 0.65 along c. Tunnelling isn't calculated again for the mean values without four-phonon scattering and with one isotope of each element, but is held at 0.09 W/(m K).", "By the fitted force constants, the lowest optical mode at Γ is 24 cm⁻¹, moving the atoms mostly along c, with 65% of its kinetic energy on Tl and 22% on U; and the lowest mode of the waves that double the cell, at the zone-boundary point q = (1, 0, 0) ≡ (0, 1, 0), is 11 cm⁻¹, moving the atoms mostly along c, with 44% of its kinetic energy on Tl, 35% on U and 14% on S (11% on S2). Under 40 cm⁻¹ the fit can be off by tens of cm⁻¹, and can hide a weak instability. A mode can be low because its atoms are heavy, so these shares needn't show which atom is held most loosely.", "At 600 K its phonons are strongly damped. Heat then also shifts their frequencies, which is left out, and can change the value by a third or more.", "A separate calculation of its harmonic spectrum, by frozen waves, found no imaginary mode at its own wavevectors.", "The remaining notes are on the crystal's structure and ground state.", "Against the structure on which the magnetic orders were first compared, the lowest one's relaxation shifts atoms by up to 0.06 Å.", "Spin–orbit coupling takes the ground state's density of states at the Fermi level from 0.26 to 0.54 per eV per atom. So large a change may come from a sharp peak, and is then unreliable."]}, "run_times": {"this_property": ["Drawing of randomly displaced supercells: 1 s on 4 vCPUs (AMD EPYC).", "r²SCAN single point, 122 runs (spin-polarised): from 75 s (48 atoms, 12 k-points) to 12 min (60 atoms, 24 k-points) on 16 vCPUs (Intel Xeon), summing to 6.9 h.", "phono3py and FourPhonon, phonon Boltzmann transport with three-phonon scattering and randomly sampled four-phonon processes, after a fit of force constants to given forces (12 atoms, 750 three-phonon q-points): 3.0 min on 16 vCPUs (AMD EPYC).", "Together these used 112 vCPU-hours."]}}